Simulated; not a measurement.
{"formula": "HgCdTe2", "space_group": "P-4m2", "property": "quasiparticle band gap", "method": {"name": "G₀W₀ from r²SCAN, without phonons or spin–orbit coupling, but for the values that name the coupling", "program": "dft", "known_error": "In our tests on 16 semiconductors with heavy atoms, none an oxide, G₀W₀ from r²SCAN missed the measured band gap by 0.2 eV on average without spin–orbit coupling, and by 0.13 with it."}, "notes": ["For the gap with spin–orbit coupling, each band edge is moved as the coupling moves it in r²SCAN.", "The DFT code gives the quasiparticle levels, and our own scripts extrapolate them in plane waves and k-points and interpolate them onto a denser mesh of k-points.", "The remaining notes are on the crystal's structure and ground state.", "The ground state's two gaps alone don't show whether spin–orbit coupling has inverted the bands."], "structure": {"cell": {"a": 4.615, "c": 6.511}, "sites": [["Hg", "1a", 0, 0, 0], ["Cd", "1c", 0.5, 0.5, 0.5], ["Te", "2g", 0, 0.5, 0.2511]], "relaxed_in": "r²SCAN+rVV10", "starting_structure": "an ordered model of a disordered alloy, made by putting other elements into a structure from the Materials Project or the Crystallography Open Database and relaxing it with the learned potential PET-OMat"}, "values": {"band_gap_eV": 0.73, "gap_type": "direct", "valence_top_at": "Γ", "conduction_bottom_at": "Γ", "least_direct_gap_eV": 0.73, "numerical_error_eV": 0.08, "quasiparticle_weight_at_valence_top": 0.72, "quasiparticle_weight_at_conduction_bottom": 0.75, "gap_between_the_same_states_in_r²SCAN_eV": 0.33, "gap_between_the_same_states_with_bare_exchange_eV": 5.2, "band_gap_with_spin_orbit_eV": 0.49, "least_direct_gap_with_spin_orbit_eV": 0.49}, "ground_state": {"method": "r²SCAN+rVV10", "program": "dft", "energy_above_hull_meV_per_atom": 5, "band_gap_eV": 0.3, "band_gap_with_spin_orbit_eV": 0.06, "magnetic_order": "none"}, "notes_on_the_results": {"notes": ["G₀W₀ starts from r²SCAN without rVV10, whose gap on this structure is 0.33 eV.", "On 108 k-points, with the screening and the empty bands cut off at 100 eV, G₀W₀'s gap is an unconverged 0.61 eV. Extrapolating the mesh, from 75 and 108 points, changes that by +0.06 eV. Extrapolating the basis, by runs with harder PAW files and cutoffs of up to 400 eV on a coarser mesh, and by a remainder that is fitted to higher cutoffs in small cells, changes it by +0.06 eV. The numerical error is about ±0.08 eV, mostly from the k-mesh.", "With the coupling, r²SCAN's least direct gap is 0.09 eV. Its bands are taken not to be inverted, since the states on the gap's two sides don't exchange their weights on the elements."]}, "run_times": {"this_property": ["G₀W₀@r²SCAN quasiparticle energies with their ground state, 4 runs (4 atoms): from 6 s (4 k-points, 351 bands, 100 eV screening cutoff) to 33 s (4 k-points, 1,356 bands, 260 eV screening cutoff) on 4 vCPUs (AMD EPYC), summing to 84 s.", "G₀W₀@r²SCAN quasiparticle energies with their ground state, 2 runs (4 atoms): 21 s (108 k-points, 351 bands, 100 eV screening cutoff) and 42 s (4 k-points, 2,555 bands, 400 eV screening cutoff) on 16 vCPUs (AMD EPYC).", "r²SCAN+rVV10 single point with band energies, 2 runs (4 atoms, 150 k-points): 6 s (bands at 27 k-points) and 8 s (bands at 1 k-point) on 4 vCPUs (AMD EPYC).", "r²SCAN single point, 2 runs (4 atoms): 6 s (64 k-points) and 9 s (256 k-points) on 4 vCPUs (AMD EPYC).", "r²SCAN single point with band energies, 5 runs (4 atoms): from 6 s (150 k-points, bands at 1 k-point) to 12 s (150 k-points, bands at 90 k-points) on 4 vCPUs (AMD EPYC), summing to 39 s.", "r²SCAN+SOC single point with band energies (4 atoms, 96 k-points, with a search for the band edges over many further k-points): 6 s on 16 vCPUs (AMD EPYC).", "r²SCAN+SOC single point with band energies (4 atoms, 96 k-points, bands at 6 k-points): 11 s on 4 vCPUs (AMD EPYC).", "Together these used 29 vCPU-minutes."]}}